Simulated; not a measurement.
{"formula": "LuVO4", "space_group": "I4_1/amd", "property": "barrier to an ion's migration", "of": {"ion": "Lu", "charge": 3, "mechanism": "vacancy", "path": "the easiest"}, "method": {"name": "HSE06 in a supercell, on paths from nudged elastic bands in the learned potential PET-MAD", "program": "The DFT code, with UPET 0.3.1 and ASE 3.30 for the paths", "known_error": "In our tests on 21 barriers of charged defects in insulators, nearly all of them vacancies, HSE06 missed the measured one by 0.16 eV on average and was too low in 17, where r²SCAN missed by 0.13 eV; none of those had a charge of over 2, for which supercells err more."}, "notes": ["The barrier is the least energy, above the lowest form of one isolated vacancy, at which the hops that were found join into an endless path. The energy to make the vacancy, its binding to other defects, and zero-point motion are left out.", "The potential's own values and the size corrections come from structures that the learned potential PET-MAD relaxed and DFT didn't. The potential was trained on r²SCAN, and has no notion of charge.", "Each energy has its own size correction, for the strain between the defect and its periodic copies, which the potential finds in a cell of 288 atoms. By a sum over point charges, the charge's interaction with its copies makes the barrier too high by about 2.1 eV divided by the static permittivity, which wasn't calculated.", "HSE06 samples the supercell's whole zone with one special k-point.", "The search follows a limited number of forms and hops, and can miss a lower path.", "Fixed settings of the search for hops, unless a run says otherwise: BFGS relaxes the defect's forms to 0.015 eV/Å or for 150 steps, whichever comes first. A band starts with 5 to 9 images between its ends, and has springs of 1 eV/Å² and the improved tangent. FIRE moves it to 0.3 eV/Å or for 25 steps, and then, with its top image climbing and looser limits for the others, to 0.04 eV/Å or for 80 steps. A band that passes a resting place is split there. A top image that hasn't settled is then moved on its own, by BFGS. A hop is given up if its ends relax to other places, if over 0.12 eV/Å is left on its top image, or if an atom jumps over 2.2 Å between images. In a larger cell BFGS relaxes each form and saddle to 0.01 eV/Å or for 110 steps, with a saddle kept from moving along its band. Any band still running 120 minutes into the search is stopped, and so is any relaxation at 180 minutes.", "Fixed settings of DFT's correction of a hop: it takes up to 10 quasi-Newton steps, which start from the potential's force constants and move no atom over 0.2 Å. They end once the next is predicted to change the energy by under 0.02 eV, or 0.06 after the last that is allowed, and that change is added. A saddle whose first forces reach 0.15 eV/Å (rms) is also tested by a step off it, if any step is left. HSE06 takes its own such steps after the semilocal functional's, from that one's geometry and force constants wherever it has settled the cell.", "The remaining notes are on the crystal's structure and ground state.", "In our tests on thirteen oxides of pentavalent V, the gap in r²SCAN was from 13% narrower than the measured one to 30% wider, and more often wider."], "values": {"barrier_eV": 2.25, "path_crosses_the_crystal": "in all three directions", "hops_calculated_in_DFT": [{"between": "two Lu sites", "length_Å": 3.84, "direction": "along ⟨201⟩", "saddle_above_the_lowest_form_eV": 2.25}], "neighbours_of_the_moving_ion": {"at_the_limiting_saddle": "4 O at 2.04 to 2.17 Å", "nearest_other_atom_there": "O at 2.63 Å", "nearest_O_there_had_they_not_moved": "1.79 to 2.05 Å", "nearest_O_when_it_is_on_its_lattice_site": "8 at 2.24 to 2.41 Å"}, "size_correction_in_the_barrier_eV": -0.22, "by_the_learned_potential_alone": {"barrier_eV": 2.18, "energies_along_the_limiting_hop_without_size_correction_eV": [0.0, 0.49, 1.76, 2.35, 2.4, 2.31, 1.67, 0.45, 0.01], "limiting_hop_bows_by_Å": 1.0}}, "structure": {"origin_choice": 2, "cell": {"a": 7.016, "c": 6.215}, "sites": [["Lu", "4a", 0, 0.75, 0.125], ["V", "4b", 0, 0.25, 0.375], ["O", "16h", 0, 0.0631, 0.1996]], "relaxed_in": "r²SCAN", "starting_structure": "a measured one from the Crystallography Open Database"}, "ground_state": {"method": "r²SCAN", "program": "dft", "energy_above_hull_meV_per_atom": 0, "magnetic_order": "none"}, "notes_on_the_results": {"notes": ["The supercell has 48 atoms and repeats every 9.4 Å, with the crystal's lattice held. The vacancy is made by removing Lu³⁺, against a uniform background charge, so no polaron goes with it. A real vacancy may take a lower charge than that. The lattice is r²SCAN's, and HSE06's own could give another barrier. The potential has no notion of charge, so its own energies may be those of another charge.", "For comparison, r²SCAN by the DFT code puts the limiting saddle 2.30 eV above the same form of the vacancy, with the same correction for the cell's size, where HSE06 has 2.25.", "On the vacancy as r²SCAN had relaxed it, HSE06 found forces of 0.54 eV/Å (rms), and took 1 step, which moved atoms by up to 0.04 Å. On the saddle as r²SCAN had relaxed it, HSE06 found forces of 0.55 eV/Å (rms), and took 2 steps, which moved atoms by up to 0.08 Å.", "In the supercell the potential has 2.40 eV for the saddle that limits its own easiest path, and on the same structures, with no atom moved, a second potential, PET-OMat, has 2.22 eV."]}, "run_times": {"this_property": ["HSE06 single point, 7 runs: from 8 s (12 atoms, 3×3×3 k-mesh) to 24 s (47 atoms, 1 k-point, charged cell) on 16 vCPUs (AMD EPYC), summing to 2.2 min.", "r²SCAN single point, 7 runs: from 5 s (12 atoms, 3×3×3 k-mesh) to 8 s (47 atoms, 1 k-point, charged cell) on 4 vCPUs (AMD EPYC), summing to 49 s.", "The learned potential PET-MAD, relaxations and nudged elastic bands for a vacancy's hops (47 atoms, at least 1 path, minima and saddles relaxed again with 287 atoms): 3.3 min on 16 vCPUs (Intel Xeon).", "The learned potential PET-MAD, finite-difference Hessian to precondition DFT's steps, 2 runs (47 atoms): 23 to 34 s each on 4 vCPUs (Intel Xeon).", "Together these used 95 vCPU-minutes."]}}